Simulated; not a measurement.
{"formula": "RbK5H6", "space_group": "C2/m", "property": "spin–orbit splittings at the band edges", "method": {"name": "r²SCAN with spin–orbit coupling", "program": "dft", "known_error": "In our tests on 11 semiconductors with no atom heavier than tellurium, r²SCAN's split-off energies were typically 5% under the measured ones (in Carrier and Wei, arXiv:cond-mat/0403409), while its gaps are usually too narrow, and its spin splittings have had only one test against measurement (Sakano et al., arXiv:1205.3005)."}, "notes": ["The bands, and so the gap, were made self-consistent with spin–orbit coupling, with no atom moved.", "The crystal has an inversion, which with time reversal keeps every level twofold, so no band's spins are split.", "Coordinates of k are in the reciprocal axes of the conventional cell.", "The remaining notes are on the crystal's structure and ground state.", "The gap in r²SCAN is typically 20 to 30% too narrow, by our tests."], "values": {"r²SCAN_gap_without_the_coupling_eV": 3.75, "r²SCAN_gap_with_the_coupling_eV": 3.75, "valence_top_at": "zone-boundary point k = (0, 1, 0)", "conduction_bottom_at": "Γ", "valence_spin_splitting_meV": 0, "valence_spin_splitting_coefficient_α_eV_Å": 0, "conduction_spin_splitting_meV": 0, "conduction_spin_splitting_coefficient_α_eV_Å": 0}, "structure": {"cell": {"a": 7.004, "b": 12.133, "c": 7, "beta": 109.48}, "sites": [["Rb", "2a", 0, 0, 0], ["K", "2d", 0, 0.5, 0.5], ["K", "4g", 0, 0.3334, 0], ["K", "4h", 0, 0.1676, 0.5], ["H", "4i", 0.2569, 0, 0.7437], ["H", "8j", 0.2442, 0.3288, 0.747]], "relaxed_in": "r²SCAN", "starting_structure": "a calculated one from the Alexandria database"}, "ground_state": {"method": "r²SCAN", "program": "dft", "energy_above_hull_meV_per_atom": 3, "magnetic_order": "none"}, "notes_on_the_results": {"notes": ["Without the coupling, neither edge is a threefold level that lies clear of the other bands, so no split-off energy is given."]}, "run_times": {"this_property": ["r²SCAN+SOC single point with band energies (12 atoms, 36 k-points, with a search for the band edges over many further k-points): 14 s on 16 vCPUs (Intel Xeon)."]}}